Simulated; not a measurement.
{"formula": "C20H12ClO2PS", "space_group": "P-1", "property": "orbital make-up of the electronic states", "method": {"name": "r²SCAN+rVV10, with Löwdin's projections of the states", "program": "our DFT code", "known_error": "In our tests on 61 crystals, our DFT code and VASP agreed within 0.05 eV on a centre and 1 point on a share nine times in ten, but another choice of orbitals often changes a share by 10 to 60% of itself, and typically moves a centre by 0.1 eV, or by 0.3 for an early metal's d and 0.7 for a metal's p."}, "notes": ["Our DFT code projects the states on free atoms' orbitals, made orthogonal by Löwdin's method, and our own script averages over energy, so counts and shares are approximate.", "A shell's centre is the mean energy of the middle 80% of its filled states, over all its element's atoms, and its marks are the means around their 10% and 90% points. Its count includes its share of the bonds, so a formally empty shell has one too.", "Energies are from the valence-band top, and states are counted down to −12 eV. A shell may have gaps between its marks, so its centre is a mean and needn't be a level. Weight in a distant band can pull a mark far out, and the centre too.", "The shares of the highest filled and the lowest empty state are means over any states that are degenerate with them. Those within 0.3 eV can differ, since a flatter band nearby can outweigh that state.", "The rest of the states lies in shells that aren't named, such as most elements' outer s, or in no orbital, as between the atoms.", "The remaining notes are on the crystal's structure and ground state.", "In a crystal of molecules, the gap in r²SCAN+rVV10 was typically 35 to 45% narrower than by G₀W₀ in our tests."], "caution": "Some of these results are doubtful; see the notes after them.", "values": {"filled_shells": {"C 2p": {"electrons_per_atom": 2.8, "centre_eV": -5.06, "lower_mark_eV": -9.8, "upper_mark_eV": -1.2}, "H 1s": {"electrons_per_atom": 0.7, "centre_eV": -6.04, "lower_mark_eV": -10.0, "upper_mark_eV": -3.3}, "P 3p": {"electrons_per_atom": 1.9, "centre_eV": -4.62, "lower_mark_eV": -9.0, "upper_mark_eV": -0.8}, "O 2p": {"electrons_per_atom": 4.5, "centre_eV": -5.49, "lower_mark_eV": -10.3, "upper_mark_eV": -2.0}, "S 3p": {"electrons_per_atom": 3.9, "centre_eV": -3.47, "lower_mark_eV": -7.6, "upper_mark_eV": -0.7}, "Cl 3p": {"electrons_per_atom": 5.3, "centre_eV": -2.9, "lower_mark_eV": -5.8, "upper_mark_eV": -1.6}}, "shares_within_0.3_eV_of_the_valence_band_top_percent": {"C 2p": 72, "S 3p": 9, "O 2p": 7, "P 3p": 3, "Cl 3p": 3, "the rest": 5}, "shares_within_0.3_eV_of_the_conduction_band_bottom_percent": {"C 2p": 89, "O 2p": 1, "P 3p": 1, "S 3p": 1, "the rest": 6}, "shares_of_the_highest_filled_state_percent": {"C 2p": 71, "S 3p": 9, "O 2p": 8, "P 3p": 4, "Cl 3p": 2, "the rest": 5}, "shares_of_the_lowest_empty_state_percent": {"C 2p": 90, "P 3p": 1, "O 2p": 1, "the rest": 7}}, "structure": {"cell": {"a": 8.61, "b": 8.865, "c": 11.279, "alpha": 74.26, "beta": 88.2, "gamma": 75.42}, "sites": [["C", "2i", 0.0051, 0.1897, 0.344], ["C", "2i", 0.0245, 0.6967, 0.5906], ["C", "2i", 0.0738, 0.2838, 0.5127], ["C", "2i", 0.1353, 0.0506, 0.3787], ["C", "2i", 0.1583, 0.2488, 0.0226], ["C", "2i", 0.1711, 0.9269, 0.3166], ["C", "2i", 0.1944, 0.95, 0.0665], ["C", "2i", 0.1919, 0.3892, 0.9522], ["C", "2i", 0.2002, 0.1498, 0.5493], ["C", "2i", 0.2255, 0.0992, 0.9971], ["C", "2i", 0.234, 0.0305, 0.4843], ["C", "2i", 0.2648, 0.8089, 0.0345], ["C", "2i", 0.2917, 0.7878, 0.3624], ["C", "2i", 0.294, 0.3871, 0.8525], ["C", "2i", 0.3294, 0.0971, 0.8957], ["C", "2i", 0.3614, 0.8904, 0.5235], ["C", "2i", 0.3684, 0.8072, 0.9355], ["C", "2i", 0.3604, 0.2433, 0.825], ["C", "2i", 0.3898, 0.7697, 0.4653], ["C", "2i", 0.4, 0.9487, 0.8683], ["H", "2i", 0.048, 0.3729, 0.5649], ["H", "2i", 0.0737, 0.796, 0.7336], ["H", "2i", 0.0814, 0.2518, 0.1003], ["H", "2i", 0.1255, 0.5914, 0.6185], ["H", "2i", 0.1416, 0.502, 0.9753], ["H", "2i", 0.2754, 0.1325, 0.6296], ["H", "2i", 0.3222, 0.4978, 0.7988], ["H", "2i", 0.4241, 0.6924, 0.9168], ["H", "2i", 0.4361, 0.8773, 0.6029], ["H", "2i", 0.4399, 0.2395, 0.749], ["H", "2i", 0.4831, 0.9481, 0.7938], ["H", "2i", 0.485, 0.6601, 0.4977], ["P", "2i", 0.1912, 0.606, 0.2401], ["O", "2i", 0.2372, 0.6631, 0.0947], ["O", "2i", 0.3269, 0.6629, 0.3083], ["S", "2i", 0.0552, 0.9374, 0.1859], ["Cl", "2i", 0.3442, 0.3673, 0.2632]], "relaxed_in": "r²SCAN+rVV10", "starting_structure": "a measured one from the Crystallography Open Database"}, "ground_state": {"method": "r²SCAN+rVV10", "program": "our DFT code", "energy_above_hull_meV_per_atom": 210, "magnetic_order": "none"}, "notes_on_the_results": {"notes": ["What a shell has below the lowest energy that is counted, as in the 2s bands of N, O and F, is left out, so its count can be short. That limit may run through a band here, so the marks and centres of H 1s and O 2p may depend on it."]}, "run_times": {"this_property": ["Our DFT code, r²SCAN+rVV10 single point with density of states (74 atoms, 3×3×3 k-mesh, 245-point k-mesh for the density of states): 4.4 min on 16 vCPUs (Intel Xeon)."]}}